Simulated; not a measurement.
{"formula": "YCuO3", "space_group": "Pnma", "property": "electric field gradients and quadrupole couplings", "method": {"name": "r²SCAN", "program": "dft", "known_error": "In our tests on 74 crystals, 83 quadrupole couplings of various elements lay typically 10% from the measured ones, and within 25% four times in five, though small ones can be far off."}, "notes": ["The gradients are for atoms at rest. Vzz is the tensor's principal value of largest size. A coupling is the size of eQVzz/h, for the isotope's tabulated quadrupole moment Q (Stone, IAEA, INDC(NDS)-0833, 2021). A site's number counts its element's sites in the structure's order."], "caution": "Some of these results are doubtful; see the notes after them.", "values": {"sites": {"Y": {"Vzz_1e21_V_per_m2": 4.72, "asymmetry": 0.87}, "Cu": {"Vzz_1e21_V_per_m2": -14.2, "asymmetry": 0.06, "Vzz_axis": "at 86° to its shortest bond (to O)", "isotope": "63Cu", "quadrupole_coupling_size_MHz": 75.5, "highest_NQR_line_MHz": 37.8}, "O1": {"Vzz_1e21_V_per_m2": 11.5, "asymmetry": 0.78, "isotope": "17O", "quadrupole_coupling_size_MHz": 7.1, "highest_NQR_line_MHz": 1.95}, "O2": {"Vzz_1e21_V_per_m2": 12.0, "asymmetry": 0.23, "isotope": "17O", "quadrupole_coupling_size_MHz": 7.44, "highest_NQR_line_MHz": 2.21}}}, "structure": {"cell": {"a": 6.22, "b": 6.959, "c": 5.199}, "sites": [["Y", "4c", 0.1039, 0.25, 0.4757], ["Cu", "4a", 0, 0, 0], ["O", "4c", 0.4555, 0.25, 0.6192], ["O", "8d", 0.155, 0.5495, 0.7074]], "relaxed_in": "r²SCAN", "starting_structure": "a calculated one from the Materials Project"}, "ground_state": {"method": "r²SCAN", "program": "dft", "energy_above_hull_meV_per_atom": 31, "magnetic_order": "none"}, "notes_on_the_results": {"notes": ["Among the atoms of Cu, Vzz lies along 4 different directions.", "By Löwdin's projections, Cu's d orbitals hold 9.16 electrons, and dxy + dx²−y² − (dxz + dyz)/2 − dz² is −0.63, with z along the axis of Vzz. These counts move charge from anions to cations, so they compare only between sites with like neighbours, and to about 0.03 electron. A positive imbalance makes Vzz more positive, but uneven p orbitals, which aren't counted, often outweigh it.", "Where the asymmetry is near 1, Vzz's sign and axis say little.", "The remaining notes are on the crystal's structure and ground state.", "Another structure of this formula, one from Alexandria in space group Pbcm, lies 23 meV per atom below the crystal.", "In r²SCAN, a gap as narrow as this crystal's is often half the real one, or less."]}, "run_times": {"this_property": ["r²SCAN single point with electric field gradients (20 atoms, 180 k-points): 14 s on 4 vCPUs (AMD EPYC).", "r²SCAN single point (20 atoms, 180 k-points): 25 s on 4 vCPUs (AMD EPYC).", "Together these used 2.6 vCPU-minutes."]}}